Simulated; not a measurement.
{"title": "The resistivity that dilute O adds to W", "method": "Plane-wave PAW DFT in our DFT code, at 570 eV with a Fermi–Dirac smearing of 0.1 eV. In a small cell of 64 sites, r²SCAN relaxed each defect from one or more shaken starts with no symmetry, and the lowest end was searched for lower electronic and magnetic states in each functional but LAK, which is run without spin, and only where r²SCAN finds no moment. A moment that gains under 0.01 eV is dropped. That form, and up to two within 0.2 eV of it, were then relaxed with their symmetry held in a large cell of 216 sites at the crystal's own lattice, which chose between them. The resistivity is that of a lone defect in the infinite metal, to all orders in the large cell's self-consistent potential (on 3×3×3 k-points), and is averaged over its equivalent sites and orientations. One at.% is one defect for each 100 of the crystal's atoms. PBEsol, RPBE and LAK take the same structure, scaled to their own volume of the crystal. It's the cold, dilute limit, with no phonons, clusters or Kondo effect, and with no spin–orbit coupling unless that is named.", "our tests": "In our r²SCAN tests on about ten symmetric defects in six good metals, a denser mesh or a smearing of 0.04 eV changed the resistivity by at most 2%, and a cell of half the size by at most 4% (or 5% for one very weak scatterer). On 28 impurities' places, about twice as many fresh starts of the same kinds found nothing lower by more than about 0.01 eV, but other kinds of start often did. The functionals' spread is no bound on the error. Every guest between the sites also had a separate search, which began with it in a host atom's place. That found a lower form for about one in twelve, all in compounds, and their records give that form or tell of it. About half of all the guests between the sites also had a wider search in VASP, which led to a form lower than ours for about 4% of them, so some of the rest probably have one too. Where H, B, C, N, O, F, P, S, Cl or Ar stands for a host atom, it was also searched from farther off that site. That found a lower form or pair at about one site in five, as their records say. Other guests had that search only in a few roomy hosts. About 600 of the searched sites also had a wider search in VASP, which led to a still lower form or pair at about 4% of them, so some of the rest probably have one too.", "lab check": "This method passed its lab check on elemental metals. The main method differed from the measured residual resistivities of 67 solutes and vacancies, in 12 elemental metals, by 30% on average, where our limit for passing is 35%. The 6 vacancies were off by a factor of 1.6 on average (5 too high), and the 12 solutes in cobalt by a factor of 1.6 on average (11 too low). The worst was a magnetic solute, too low by a factor of 4.9 in r²SCAN, but within a quarter in three other functionals. The main method differed from 6 less certain values, among them Ru's only two, by a factor of 2.3 on average. We found no measurement for Rh, Ir or a compound.", "host": {"formula": "W", "structure": "bcc", "space group": "Im-3m (229)", "a, b and c in r²SCAN, Å": [3.169, 3.169, 3.169]}, "defects": [{"defect": "O between the sites", "the added resistivity in the dilute limit, in µΩ·cm per at.%, as a mean over directions": {"r²SCAN": 7.03, "PBEsol": 6.65, "RPBE": 6.85, "LAK": 8.07}, "the methods' range, as % of their mean": 20, "that resistivity from the small cell, in r²SCAN": {"relaxed": 6.91, "relaxed, with spin–orbit coupling": 8.46}, "the relaxed defect, in r²SCAN": {"nearest atoms' distances from it, Å (and those of their sites in the perfect crystal)": ["4 W at 1.96 (1.77)"], "largest move of a host atom, Å": 0.19, "swelling of the crystal at a fixed number of sites, Å³, from the stress": 9.8, "Bader charge, e": -1.3}, "search": {"starts": 3, "of which ended in this form": 3}, "doubts": ["Some of these results are doubtful; see the notes after them."], "notes_on_the_results": {"doubts": ["Spin–orbit coupling, which these values lack, raises the small cell's by 22%."]}}, {"defect": "O bound to a vacancy on the W site", "the added resistivity in the dilute limit, in µΩ·cm per at.%, as a mean over directions": {"r²SCAN": 13.4, "PBEsol": 11.8, "RPBE": 13.1, "LAK": 16.2}, "the methods' range, as % of their mean": 32, "that resistivity from the small cell, in r²SCAN": {"relaxed": 13.2, "with the host's atoms left on their sites": 14.3, "relaxed, with spin–orbit coupling": 16.5}, "the relaxed defect, in r²SCAN": {"nearest atoms' distances from it, Å (and those of their sites in the perfect crystal)": ["1 W at 2.05 (1.89)", "4 W at 2.21 (2.26)"], "largest move of a host atom, Å": 0.16, "distance from the site's middle, Å": 1.28, "swelling of the crystal at a fixed number of sites, Å³, from the stress": -3.3, "Bader charge, e": -1.24}, "search": {"starts": 4, "of which ended in this form": 4}, "doubts": ["Some of these results are doubtful; see the notes after them."], "notes_on_the_results": {"doubts": ["Spin–orbit coupling, which these values lack, raises the small cell's by 25%."]}}], "where it sits": {"about": "Each place's energy over the lowest one's, in eV, with any host atom that it replaces returned to the crystal. Vibrations are left out, and this doesn't say how much dissolves.", "between the sites": {"r²SCAN": 0.0, "PBEsol": 0.0, "RPBE": 0.0}, "bound to a vacancy on the W site": {"r²SCAN": 0.3, "PBEsol": 0.28, "RPBE": 0.2}}, "series": ["The resistivity of O between the sites in conductors for wiring", "The resistivity of foreign atoms between the sites of W", "The resistivity of O in place of an atom in conductors for wiring", "The resistivity of foreign atoms on the W site of W"], "structures, in r²SCAN": {"crystal": {"primitive vectors, Å": [[-1.5845, 1.5845, 1.5845], [1.5845, -1.5845, 1.5845], [1.5845, 1.5845, -1.5845]], "atoms, Å": ["W 0 0 0"], "supercell, in primitive vectors": [[6, 0, 0], [0, 6, 0], [0, 0, 6]]}, "O between the sites": {"place in the crystal, Å": [1.584, 0.792, 0.0], "nearest atoms, from there": ["O 0 0 0", "W -1.76 -0.852 0", "W 0 0.852 -1.76", "W 1.76 -0.852 0", "W 0 0.852 1.76", "W 0 -2.429 1.608", "W -1.608 2.429 0", "W 1.608 2.429 0", "W 0 -2.429 -1.608", "W 3.176 0.798 -1.592", "W -3.176 0.798 -1.592", "W -3.176 0.798 1.592", "W -1.592 -0.798 3.176", "W 1.592 -0.798 3.176", "W 3.176 0.798 1.592", "W 1.592 -0.798 -3.176", "W -1.592 -0.798 -3.176", "W 0 3.974 -1.589", "W 0 3.974 1.589", "W -1.589 -3.974 0", "W 1.589 -3.974 0"]}, "O bound to a vacancy on the W site": {"place in the crystal, Å": [0.0, 0.0, 0.0], "nearest atoms, from there": ["O 0 1.282 0", "W 1.551 1.531 -1.551", "W -1.551 1.531 -1.551", "W -1.551 1.531 1.551", "W 1.551 1.531 1.551", "W -1.577 -1.581 1.577", "W 1.577 -1.581 1.577", "W 1.577 -1.581 -1.577", "W -1.577 -1.581 -1.577", "W 0 -3.137 0", "W 3.174 -0.034 0", "W -3.174 -0.034 0", "W 0 -0.034 3.174", "W 0 -0.034 -3.174", "W 0 3.329 0", "W -3.157 0.002 3.157", "W 3.157 0.002 3.157", "W 3.157 0.002 -3.157", "W -3.157 0.002 -3.157", "W 0 3.159 -3.158", "W 3.158 3.159 0", "W -3.158 3.159 0", "W 0 3.159 3.158", "W 0 -3.171 3.165", "W 0 -3.171 -3.165", "W 3.165 -3.171 0", "W -3.165 -3.171 0"]}}, "run_times": ["r²SCAN relaxation of the perfect crystal in our DFT code (1 atoms): 5 s on 8 vCPUs (AMD EPYC).", "r²SCAN relaxations from several starts, without symmetry, in our DFT code, 2 runs (64 to 65 atoms): 1,173 to 1,306 s each on 16 vCPUs (AMD EPYC).", "r²SCAN search for lower electronic states in our DFT code, 2 runs (64 to 65 atoms): 763 to 1,301 s each on 16 vCPUs (AMD EPYC).", "PBEsol stresses of the perfect crystal, for its volume, in our DFT code (1 atoms): 7 s on 8 vCPUs (AMD EPYC).", "PBEsol search for lower electronic states in our DFT code, 2 runs (64 to 65 atoms): 258 to 608 s each on 16 vCPUs (AMD EPYC).", "RPBE stresses of the perfect crystal, for its volume, in our DFT code (1 atoms): 7 s on 8 vCPUs (AMD EPYC).", "RPBE search for lower electronic states in our DFT code, 2 runs (64 to 65 atoms): 279 to 284 s each on 16 vCPUs (AMD EPYC).", "r²SCAN relaxation in our DFT code, 2 runs (216 to 217 atoms): 427 to 550 s each on 16 vCPUs (AMD EPYC).", "r²SCAN residual resistivity in our DFT code, in which at least one calculation stopped for want of memory: 425 s on 16 vCPUs (AMD EPYC).", "r²SCAN residual resistivity in our DFT code (217 atoms): 23 s on one H200.", "PBEsol residual resistivity in our DFT code (217 atoms): 606 s on 16 vCPUs (AMD EPYC).", "RPBE residual resistivity in our DFT code (217 atoms): 436 s on 16 vCPUs (AMD EPYC).", "LAK stresses of the perfect crystal, for its volume, in our DFT code (1 atoms): 7 s on 8 vCPUs (AMD EPYC).", "LAK residual resistivity in our DFT code, in which at least one calculation stopped for want of memory, 2 runs: 341 to 344 s each on 16 vCPUs (AMD EPYC).", "LAK residual resistivity in our DFT code, 2 runs (216 to 217 atoms): 26 to 27 s each on one H200.", "r²SCAN residual resistivity in our DFT code, 4 runs (64 to 216 atoms): 68 to 650 s each on 16 vCPUs (AMD EPYC).", "r²SCAN+SOC residual resistivity in our DFT code, 2 runs (64 to 65 atoms): 612 to 641 s each on 16 vCPUs (AMD EPYC).", "r²SCAN single point on the perfect supercell in our DFT code, 2 runs (64 to 216 atoms): 17 to 71 s each on 16 vCPUs (AMD EPYC).", "PBEsol single point on the perfect supercell in our DFT code (216 atoms): 71 s on 16 vCPUs (AMD EPYC).", "RPBE single point on the perfect supercell in our DFT code (216 atoms): 62 s on 16 vCPUs (AMD EPYC).", "r²SCAN stresses of the perfect crystal, for its volume, in our DFT code (1 atoms): 6 s on 8 vCPUs (AMD EPYC).", "PBEsol residual resistivity in our DFT code, in which at least one calculation stopped for want of memory: 474 s on 16 vCPUs (AMD EPYC).", "PBEsol residual resistivity in our DFT code (216 atoms): 28 s on one H200.", "RPBE residual resistivity in our DFT code, in which at least one calculation stopped for want of memory: 355 s on 16 vCPUs (AMD EPYC).", "RPBE residual resistivity in our DFT code (216 atoms): 21 s on one H200."]}